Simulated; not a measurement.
{"material": "Pmmn CuTe(001) on I4/mcm Mo₅Ge₃(100)", "family": "joints between two conductors", "design": {"substrate": "Mo5Ge3", "film": "CuTe", "fit": 1}, "method": "One abrupt interface between two stoichiometric slabs in vacuum, at 0 K, with the film strained to the substrate. Indices are on the axes of each space group's standard setting. Each crystal was relaxed beforehand in r²SCAN+rVV10 in VASP. The learned potential PET-MAD ranked its faces and endings, and with D3 chose the arrangement, and but for magnetic metals and some other magnets set the film's thinning and inner displacements and each slab's far face, which DFT holds as they are. r²SCAN+rVV10 in our DFT code (PAW, 480 eV, dipole correction) relaxed up to 6 Å on each side of the interface, and the same atoms of each slab alone, for up to three pairs of endings. The values are those of the pair with the highest work of separation less the cost of its two cuts, which is the potential's less what the bare slabs gain in DFT.", "check_against_measurements": {"summary": "The works were compared with published values for 30 pairs. The 6 pairs of solid elements, whose values rest on estimated surface energies, were 0.27 J/m² off (root mean square), but the 24 of a metal on a carbide, nitride or boride, mostly measured as liquid drops and then raised by 28% (the median by which the solid metals' calculated surface energies exceed their liquids' measured surface tensions), were 1.3 J/m² too high on average, and their differences hardly beat predicting none (1.15 against 1.26 J/m²). The work functions of 41 faces, nearly all of elements, were 0.31 eV off, and 0.11 eV too low on average. Works between other compounds, and the distance, are unchecked. About a fifth of the library was added after this comparison: most of its magnets, ordered alloys and semimetals, every crystal of over 24 atoms, and those with Pr, Nd or a noble gas.", "properties": {"work of separation": {"bar": "missed, with an error in a change of 1.18 J/m², against a bar of 0.45 and 1.44 for predicting no change", "least_change_taken_as_resolved": "1.45 J/m²"}, "contact potential": {"bar": "missed, with an error in a change of 0.41 eV, against a bar of 0.30 and 0.82 for predicting no change", "least_change_taken_as_resolved": "0.45 eV"}}}, "warnings": ["Nothing tests how far the two crystals would react in time, or whether this interface could be grown. Other faces, endings or oxygen contents can give very different values."], "substrate": {"formula": "Mo5Ge3", "space_group": "I4/mcm", "lattice_lengths_A": [9.832, 9.832, 4.953], "face": "(100)", "cells_in_the_ending": 1, "outer_planes_before_relaxing": "Mo₂, Ge₂ at 1.0 Å, Mo₂ at 1.9 Å, Mo₂Ge₂ at 2.7 Å", "on_the_relaxed_bare_face": "each element's outermost atom lies at a depth of 0.0 Å for Mo and 0.4 Å for Ge", "bare_work_function_eV": 4.13}, "film": {"formula": "CuTe", "space_group": "Pmmn", "lattice_lengths_A": [3.195, 3.984, 7.101], "face": "(001)", "cells_in_the_ending": 1, "outer_planes_before_relaxing": "Te, Cu at 1.7 Å, Cu at 2.2 Å", "on_the_relaxed_bare_face": "each element's outermost atom lies at a depth of 0.0 Å for Te and 1.7 Å for Cu", "note": "The lattice lengths are the unstrained crystal's, and the bare levels the strained film's.", "bare_work_function_eV": 4.48}, "fit": "8 cells of CuTe(001) on 2 of Mo₅Ge₃(100), with [110] along [001], in 97.4 Å² and 160 atoms; the film is strained by −0.4% and −4.0% in the plane and +2.3% along its normal", "values": {"work_of_separation_J_per_m2": 0.97, "shortest_distance_across_A": 2.77, "contact_potential_eV": 0.35}, "standard_errors": {}, "definitions": {"work_of_separation_J_per_m2": "The energy to part the interface into two relaxed slabs, with the film still strained.", "shortest_distance_across_A": "The shortest distance between an atom of the substrate and one of the film.", "contact_potential_eV": "The film's work function less the substrate's, on the bare faces that join."}, "search": ["the learned potential PET-MAD, with D3's dispersion, relaxed 32 placings, and has a work of separation of 1.17 J/m² for this one", "Mo₅Ge₃ ends, before relaxing and in one cell of its face, in Mo₂, Ge₂ at 1.0 Å, Mo₂ at 1.9 Å, Mo₂Ge₂ at 2.7 Å", "CuTe ends, before relaxing and in one cell of its face, in Te, Cu at 1.7 Å, Cu at 2.2 Å"], "other_endings": [], "bonding": "shortest distance across 2.77 Å (Te–Mo, the film's atom first); contacts within 1.17 times their covalent radii and 0.7 Å of both atoms' shortest: Te–Mo 8.2 per nm² at 2.77–3.04 Å", "structure": {"cell_A": [[4.953, 0.0, 0.0], [0.0, 19.663, 0.0], [0.0, 0.0, 40.96]], "symbols": "Mo Mo Ge Ge Mo Mo Mo Mo Ge Ge Mo Mo Ge Ge Mo Mo Mo Mo Ge Ge Mo Mo Mo Mo Ge Ge Mo Mo Ge Ge Mo Mo Mo Mo Ge Ge Mo Mo Mo Mo Ge Ge Mo Mo Ge Ge Mo Mo Mo Mo Ge Ge Mo Mo Mo Mo Ge Ge Mo Mo Ge Ge Mo Mo Mo Mo Ge Ge Mo Mo Mo Mo Ge Ge Mo Mo Ge Ge Mo Mo Mo Mo Ge Ge Mo Mo Mo Mo Ge Ge Mo Mo Ge Ge Mo Mo Te Cu Cu Te Te Cu Cu Te Te Cu Cu Te Te Cu Cu Te Te Cu Cu Te Te Cu Cu Te Te Cu Cu Te Te Cu Cu Te Te Cu Cu Te Te Cu Cu Te Te Cu Cu Te Te Cu Cu Te Te Cu Cu Te Te Cu Cu Te Te Cu Cu Te Te Cu Cu Te", "substrate_atoms": 96, "positions_from_the_learned_potential_A": [[2.48, 4.23, 6.67], [0.0, 5.6, 6.66], [0.01, 3.06, 7.16], [2.48, 6.77, 7.16], [0.0, 7.55, 8.29], [2.48, 2.28, 8.29], [3.72, 4.92, 8.94], [1.24, 4.92, 8.94], [3.72, 0.0, 8.74], [1.24, 0.0, 8.74], [4.95, 2.25, 9.67], [2.48, 7.58, 9.67], [0.0, 6.58, 10.63], [2.48, 3.25, 10.62], [0.0, 9.13, 11.14], [2.47, 0.7, 11.15], [2.48, 5.68, 11.6], [4.95, 4.15, 11.6], [2.48, 8.18, 12.2], [0.0, 1.65, 12.2], [2.48, 2.66, 13.09], [4.95, 7.17, 13.09], [1.24, 0.0, 13.85], [3.71, 0.0, 13.85], [1.24, 4.92, 13.85], [3.71, 4.92, 13.85], [2.48, 7.17, 14.61], [0.0, 2.66, 14.61], [2.48, 1.65, 15.5], [4.95, 8.18, 15.5], [2.47, 4.15, 16.09], [4.95, 5.68, 16.1], [4.95, 0.7, 16.55], [2.48, 9.13, 16.55], [4.95, 3.23, 17.06], [2.48, 6.6, 17.06], [0.0, 7.61, 18.04], [2.47, 2.22, 18.04], [3.71, 4.92, 18.68], [1.24, 4.92, 18.68], [3.7, 19.66, 18.97], [1.23, 19.65, 18.96], [0.0, 2.28, 19.41], [2.48, 7.55, 19.41], [0.02, 6.65, 20.43], [2.46, 3.18, 20.43], [2.49, 5.68, 21.18], [4.94, 4.15, 21.18], [2.48, 14.06, 6.67], [0.0, 15.43, 6.66], [0.01, 12.89, 7.16], [2.48, 16.6, 7.16], [0.0, 17.38, 8.29], [2.48, 12.11, 8.29], [3.72, 14.75, 8.94], [1.24, 14.75, 8.94], [3.72, 9.83, 8.74], [1.24, 9.83, 8.74], [4.95, 12.08, 9.67], [2.48, 17.42, 9.67], [0.0, 16.42, 10.63], [2.48, 13.08, 10.62], [0.0, 18.96, 11.14], [2.47, 10.54, 11.15], [2.48, 15.51, 11.6], [4.95, 13.99, 11.6], [2.48, 18.01, 12.2], [0.0, 11.48, 12.2], [2.48, 12.49, 13.09], [4.95, 17.01, 13.09], [1.24, 9.83, 13.85], [3.71, 9.83, 13.85], [1.24, 14.75, 13.85], [3.71, 14.75, 13.85], [2.48, 17.01, 14.61], [0.0, 12.49, 14.61], [2.48, 11.48, 15.5], [4.95, 18.01, 15.5], [2.48, 13.98, 16.09], [4.95, 15.51, 16.09], [0.01, 10.53, 16.55], [2.48, 18.97, 16.55], [0.0, 13.06, 17.06], [2.47, 16.43, 17.06], [4.94, 17.44, 18.02], [2.48, 12.05, 18.02], [3.71, 14.75, 18.67], [1.23, 14.75, 18.68], [3.72, 9.84, 18.97], [1.25, 9.84, 18.97], [0.02, 12.14, 19.42], [2.46, 17.36, 19.43], [4.9, 16.49, 20.41], [2.53, 13.01, 20.41], [2.42, 15.5, 21.16], [0.05, 14.0, 21.16], [3.71, 4.93, 34.3], [0.32, 3.71, 32.63], [2.8, 3.72, 32.03], [4.33, 2.47, 30.37], [3.72, 4.93, 27.12], [0.13, 3.34, 25.65], [2.65, 3.4, 25.02], [4.3, 2.4, 23.25], [0.62, 7.39, 34.3], [2.18, 6.17, 32.63], [4.66, 6.17, 32.03], [1.24, 4.93, 30.37], [0.6, 7.38, 27.31], [2.37, 6.52, 25.65], [4.79, 6.46, 25.01], [1.24, 4.92, 23.54], [4.33, 12.3, 34.3], [0.94, 11.08, 32.63], [3.42, 11.09, 32.03], [0.0, 9.85, 30.37], [4.2, 12.27, 27.28], [0.8, 11.05, 25.6], [3.29, 11.02, 24.89], [4.86, 9.85, 23.15], [2.47, 9.85, 34.3], [4.03, 8.62, 32.63], [1.56, 8.63, 32.03], [3.1, 7.39, 30.37], [2.37, 9.85, 27.21], [4.12, 8.81, 25.68], [1.55, 8.76, 24.86], [3.13, 7.44, 23.25], [1.24, 14.76, 34.3], [2.79, 13.54, 32.63], [0.32, 13.55, 32.03], [1.86, 12.3, 30.37], [1.24, 14.76, 27.26], [2.63, 13.38, 25.57], [0.2, 13.45, 25.18], [1.58, 12.3, 23.27], [4.95, 0.01, 34.3], [1.56, 18.46, 32.63], [4.04, 18.46, 32.03], [0.62, 17.22, 30.37], [0.11, 19.66, 27.21], [1.71, 18.48, 25.59], [4.16, 18.51, 24.89], [0.9, 17.21, 23.27], [3.09, 17.22, 34.3], [4.65, 16.0, 32.63], [2.18, 16.0, 32.03], [3.71, 14.76, 30.37], [3.23, 17.25, 27.28], [4.8, 16.14, 25.57], [2.28, 16.07, 25.18], [3.72, 14.75, 23.5], [1.86, 2.47, 34.3], [3.41, 1.25, 32.63], [0.94, 1.26, 32.03], [2.48, 0.02, 30.37], [1.88, 2.47, 27.31], [3.33, 1.06, 25.68], [0.95, 1.11, 24.86], [2.58, 19.66, 23.15]], "relaxed_positions_A": [[2.48, 4.23, 6.67], [0.0, 5.6, 6.66], [0.01, 3.06, 7.16], [2.48, 6.77, 7.16], [0.0, 7.55, 8.29], [2.48, 2.28, 8.29], [3.72, 4.92, 8.94], [1.24, 4.92, 8.94], [3.72, 0.0, 8.74], [1.24, 0.0, 8.74], [4.95, 2.25, 9.67], [2.48, 7.58, 9.67], [0.0, 6.58, 10.63], [2.48, 3.25, 10.62], [0.0, 9.13, 11.14], [2.47, 0.7, 11.15], [2.48, 5.68, 11.6], [4.95, 4.15, 11.6], [2.48, 8.18, 12.2], [0.0, 1.65, 12.2], [2.48, 2.66, 13.09], [4.95, 7.17, 13.09], [1.24, 0.0, 13.85], [3.71, 0.0, 13.85], [1.24, 4.92, 13.85], [3.71, 4.92, 13.85], [2.48, 7.17, 14.61], [0.0, 2.66, 14.61], [2.48, 1.65, 15.5], [4.95, 8.18, 15.5], [2.47, 4.13, 16.11], [4.96, 5.7, 16.11], [4.95, 0.71, 16.56], [2.48, 9.12, 16.56], [4.95, 3.25, 17.07], [2.48, 6.58, 17.07], [0.01, 7.6, 18.01], [2.47, 2.23, 18.01], [3.72, 4.92, 18.72], [1.24, 4.92, 18.72], [3.7, 19.65, 18.98], [1.23, 19.66, 18.99], [-0.01, 2.31, 19.42], [2.49, 7.52, 19.42], [0.02, 6.66, 20.44], [2.46, 3.17, 20.44], [2.51, 5.7, 21.18], [4.93, 4.13, 21.18], [2.48, 14.06, 6.67], [0.0, 15.43, 6.66], [0.01, 12.89, 7.16], [2.48, 16.6, 7.16], [0.0, 17.38, 8.29], [2.48, 12.11, 8.29], [3.72, 14.75, 8.94], [1.24, 14.75, 8.94], [3.72, 9.83, 8.74], [1.24, 9.83, 8.74], [4.95, 12.08, 9.67], [2.48, 17.42, 9.67], [0.0, 16.42, 10.63], [2.48, 13.08, 10.62], [0.0, 18.96, 11.14], [2.47, 10.54, 11.15], [2.48, 15.51, 11.6], [4.95, 13.99, 11.6], [2.48, 18.01, 12.2], [0.0, 11.48, 12.2], [2.48, 12.49, 13.09], [4.95, 17.01, 13.09], [1.24, 9.83, 13.85], [3.71, 9.83, 13.85], [1.24, 14.75, 13.85], [3.71, 14.75, 13.85], [2.48, 17.01, 14.61], [0.0, 12.49, 14.61], [2.48, 11.48, 15.5], [4.95, 18.01, 15.5], [2.48, 13.97, 16.1], [4.95, 15.53, 16.1], [0.0, 10.54, 16.55], [2.47, 18.96, 16.55], [0.01, 13.08, 17.07], [2.47, 16.42, 17.07], [4.95, 17.43, 18.01], [2.48, 12.06, 18.01], [3.71, 14.75, 18.68], [1.24, 14.75, 18.71], [3.73, 9.84, 18.98], [1.25, 9.84, 18.99], [0.02, 12.17, 19.43], [2.46, 17.33, 19.43], [4.9, 16.49, 20.41], [2.53, 13.01, 20.41], [2.42, 15.53, 21.19], [0.06, 13.97, 21.19], [3.71, 4.92, 34.46], [0.32, 3.7, 32.8], [2.8, 3.71, 32.19], [4.34, 2.47, 30.53], [3.72, 4.92, 27.07], [0.13, 3.33, 25.62], [2.65, 3.38, 24.98], [4.29, 2.36, 23.25], [0.62, 7.38, 34.46], [2.18, 6.16, 32.8], [4.66, 6.17, 32.19], [1.24, 4.92, 30.53], [0.62, 7.35, 27.31], [2.36, 6.52, 25.62], [4.79, 6.47, 24.98], [1.24, 4.92, 23.52], [4.33, 12.3, 34.46], [0.94, 11.07, 32.8], [3.42, 11.08, 32.19], [0.0, 9.84, 30.53], [4.17, 12.28, 27.3], [0.79, 11.05, 25.64], [3.27, 10.99, 24.95], [4.86, 9.91, 23.21], [2.48, 9.84, 34.46], [4.04, 8.62, 32.8], [1.56, 8.62, 32.19], [3.1, 7.38, 30.53], [2.37, 9.85, 27.27], [4.1, 8.78, 25.75], [1.54, 8.76, 24.89], [3.14, 7.48, 23.25], [1.24, 14.75, 34.46], [2.8, 13.53, 32.8], [0.33, 13.54, 32.19], [1.86, 12.3, 30.53], [1.24, 14.76, 27.24], [2.62, 13.35, 25.56], [0.19, 13.44, 25.18], [1.56, 12.32, 23.25], [4.95, 0.01, 34.46], [1.56, 18.45, 32.8], [4.04, 18.46, 32.19], [0.62, 17.21, 30.53], [0.12, 19.66, 27.27], [1.7, 18.47, 25.64], [4.17, 18.53, 24.94], [0.92, 17.19, 23.25], [3.1, 17.21, 34.46], [4.65, 15.99, 32.8], [2.18, 16.0, 32.19], [3.72, 14.76, 30.53], [3.27, 17.23, 27.29], [4.82, 16.16, 25.56], [2.29, 16.07, 25.18], [3.72, 14.75, 23.51], [1.86, 2.46, 34.46], [3.42, 1.24, 32.8], [0.94, 1.25, 32.19], [2.48, 0.01, 30.53], [1.87, 2.49, 27.32], [3.34, 1.07, 25.75], [0.95, 1.09, 24.89], [2.58, 19.6, 23.21]], "largest_force_eV_per_A": 0.019}, "run_times": ["structure search with the learned potential PET-MAD and D3 (160 atoms): 325 s on 16 vCPUs (AMD EPYC).", "r²SCAN+rVV10 relaxation of a slab in our DFT code, 3 runs (64 to 160 atoms): 119 to 1,176 s each on 16 vCPUs (AMD EPYC).", "r²SCAN+rVV10 single point of a slab in our DFT code (160 atoms): 227 s on 60 vCPUs (AMD EPYC).", "r²SCAN+rVV10 single point of a slab in our DFT code, 2 runs (64 to 96 atoms): 125 to 183 s each on 16 vCPUs (AMD EPYC, Intel Xeon)."]}